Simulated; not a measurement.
{"formula": "C10H10Br4MnN2", "space_group": "C2/c", "property": "band gap", "method": {"name": "HSE06, without phonons or spin–orbit coupling", "program": "dft", "known_error": "We have no test on such magnets, and in our tests on 44 magnetic insulators of 3d metals HSE06 missed the measured gap by 0.7 eV on average."}, "notes": ["HSE06's band edges were sought on its k-mesh, at points where the ground state's bands lie at or near their edges, and where its own levels pointed to a narrower gap. So a place that symmetry doesn't fix is usually taken from those bands, and is only rough.", "Coordinates of k are in the reciprocal axes of the conventional cell.", "The remaining notes are on the crystal's structure and ground state.", "r²SCAN+rVV10 can choose the wrong magnetic order, or give one to a crystal that really has none."], "caution": "The crystal's structure or ground state is in some doubt; see the notes after the results.", "values": {"band_gap_eV": 1.83, "gap_type": "direct", "valence_top_at": "near k = (1, 0, −0.33)", "conduction_bottom_at": "near k = (1, 0, −0.33)", "least_direct_gap_eV": 1.83}, "structure": {"cell": {"a": 15.831, "b": 13.103, "c": 7.006, "beta": 114.24}, "sites": [["N", "8f", 0.2242, 0.0831, 0.1352], ["H", "8f", 0.0481, 0.2415, 0.905], ["H", "8f", 0.0738, 0.0832, 0.3197], ["H", "8f", 0.2096, 0.2367, 0.1784], ["H", "8f", 0.2089, 0.4147, 0.7512], ["H", "8f", 0.2348, 0.0717, 0.5927], ["Mn", "4e", 0, 0.417, 0.25], ["C", "8f", 0.0472, 0.0798, 0.8332], ["C", "8f", 0.0861, 0.1705, 0.9368], ["C", "8f", 0.1, 0.0098, 0.3909], ["C", "8f", 0.1754, 0.17, 0.0894], ["C", "8f", 0.1892, 0.0061, 0.5421], ["Br", "8f", 0.1036, 0.4363, 0.0236], ["Br", "8f", 0.114, 0.2777, 0.4915]], "relaxed_in": "r²SCAN+rVV10", "starting_structure": "a measured one from the Crystallography Open Database"}, "ground_state": {"method": "r²SCAN+rVV10", "program": "dft", "energy_above_hull_meV_per_atom": 178, "band_gap_eV": 0.79, "magnetic_order": "antiferromagnetic", "kind_of_order_is_decided_in_this_method": false}, "notes_on_the_results": {"notes": ["The valence bands are as high at the zone-boundary point k = (1, 0, −0.5), to within 0.01 eV.", "The remaining notes are on the crystal's structure and ground state.", "The magnetic order is undecided, since the lowest states are too close to rank with confidence.", "The gap depends on the order: in r²SCAN+rVV10 and on the same k-points, another state, with a net moment of 5.0 μB per formula unit, has a gap that is 0.08 eV narrower."]}, "run_times": {"this_property": ["HSE06 single point with band energies (54 atoms, 12 k-points, bands at 5 k-points, spin-polarised): 1.7 min on 32 vCPUs (AMD EPYC)."]}}